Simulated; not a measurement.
{"formula": "ZnNiP4O12", "space_group": "C2/c", "property": "magnetic ground state among collinear orders", "method": {"name": "r²SCAN+U (U = 2.4 eV on Ni)", "program": "dft", "known_error": "On oxides and halides with a U in our tests, it told rightly whether a magnet has a net moment or is an antiferromagnet in 158 of 184, missed measured ordered moments by 0.3 μB on average, and gave an order to 10 of 11 that really have none. Its competing phases and elements may have used one too. Put on one zero, their energies agreed within 0.13 meV per atom in nine of ten, but about one magnetic run in fifty ended in another state."}, "notes": ["The moments are spins alone, and a site's is that within a sphere whose radius is about 0.4 of its atom's shortest bond.", "In our tests on oxides of divalent Mn or Ni, the gap in r²SCAN with a U was mostly too narrow, by up to 1.8 eV."], "caution": "Some of these results are doubtful; see the notes after them.", "structure": {"cell": {"a": 11.695, "b": 8.265, "c": 9.898, "beta": 118.53}, "sites": [["Zn", "4e", 0, 0.5514, 0.25], ["Ni", "4c", 0.25, 0.25, 0], ["P", "8f", 0.01, 0.2374, 0.4777], ["P", "8f", 0.1966, 0.0071, 0.6981], ["O", "8f", 0.034, 0.3808, 0.4074], ["O", "8f", 0.0498, 0.2563, 0.9174], ["O", "8f", 0.0749, 0.1093, 0.1536], ["O", "8f", 0.1447, 0.1433, 0.5677], ["O", "8f", 0.2019, 0.4148, 0.8232], ["O", "8f", 0.2344, 0.0749, 0.8508]], "relaxed_in": "r²SCAN+U (U = 2.4 eV on Ni)", "starting_structure": "a calculated one from the Materials Project"}, "values": {"magnetic_order": "antiferromagnetic", "kind_of_order_is_decided_in_this_method": true, "net_moment_μB_per_formula_unit": 0.0, "site_moments_μB": {"Ni": [1.74, -1.74]}, "list_of_orders": [{"order": "the ground state's order (spins opposed in all of the Ni–Ni pairs at 5.57 Å, all at 6.45 Å and none at 7.16 Å)", "energy_meV_per_magnetic_atom": -2.4}, {"order": "spins opposed in none of the Ni–Ni pairs at 5.57 Å, all at 6.45 Å and all at 7.16 Å", "energy_meV_per_magnetic_atom": -2.4}, {"order": "spins opposed in half of the Ni–Ni pairs at 5.57 Å, half at 6.45 Å and none at 7.16 Å", "energy_meV_per_magnetic_atom": -1.2}, {"order": "spins opposed in half of the Ni–Ni pairs at 5.57 Å, half at 6.45 Å and all at 7.16 Å", "energy_meV_per_magnetic_atom": -1.2}, {"order": "parallel spins", "energy_meV_per_magnetic_atom": 0}]}, "ground_state": {"method": "r²SCAN+U", "program": "dft", "energy_above_hull_meV_per_atom": 1}, "notes_on_the_results": {"notes": ["By their coarse meshes of k-points, the list's energies can be several meV off.", "Spins are opposed in all of the Ni–Ni pairs at 5.57 Å and in all at 6.45 Å. The spins form alternating (001) layers, 4.3 Å apart.", "This is the lowest state found from seven collinear starts. The list's distances and energies, per Ni, are from rougher runs with fewer k-points, on the structure relaxed from parallel spins. With the full k-points, and relaxed only where that promised a gain, this state lies 2.4 meV per Ni below parallel spins. Relaxing this order promised next to no gain, so its structure is the one to which the parallel start relaxed. The list leaves out further states, from 0.0 up."]}}